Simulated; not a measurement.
{"formula": "Co2(PO4)(OH)", "space_group": "Pnnm", "property": "electric field gradients and quadrupole couplings", "method": {"name": "r²SCAN+U (U = 2.3 eV on Co)", "program": "dft", "known_error": "In our tests on 74 crystals, none a known magnet or with a U, 83 quadrupole couplings lay typically 10% from the measured ones, but small ones can be far off, and in four salts with nearly degenerate d orbitals Fe's Mössbauer splittings were mostly 1.6 to 3 times too large."}, "notes": ["The gradients are for atoms at rest. Vzz is the tensor's principal value of largest size. A coupling is the size of eQVzz/h, for the isotope's tabulated quadrupole moment Q (Stone, IAEA, INDC(NDS)-0833, 2021). A site's number counts its element's sites in the structure's order.", "The gradients are those of the magnetic state, whose order, uneven filling of the orbitals or slight distortion can give a site a gradient or an asymmetry that the structure's symmetry forbids. Where it makes a site's atoms differ, the largest is given. An NQR line leaves out the hyperfine field of that order, which would split it.", "Our tests had no ²H. Where water or a CH₃, NH₃ or NH₄ group turns, a measured coupling is an average, and can be far smaller.", "The remaining notes are on the crystal's structure and ground state.", "In our tests on oxides, the gap in r²SCAN with a U missed measured ones by 0.5 eV on average, and was about as often too wide as too narrow.", "r²SCAN+U can choose the wrong magnetic order, or give one to a crystal that really has none."], "caution": "The crystal's structure or ground state is in some doubt; see the notes after the results.", "structure": {"cell": {"a": 8.111, "b": 8.336, "c": 5.983}, "sites": [["Co", "4e", 0, 0, 0.2458], ["Co", "4g", 0.1398, 0.3712, 0], ["H", "4g", 0.2263, 0.0833, 0], ["P", "4g", 0.2472, 0.7418, 0], ["O", "4g", 0.1088, 0.6139, 0], ["O", "4g", 0.1154, 0.1251, 0], ["O", "4g", 0.4119, 0.6479, 0], ["O", "8h", 0.2312, 0.849, 0.2091]], "relaxed_in": "r²SCAN+U (U = 2.3 eV on Co)", "starting_structure": "a calculated one from the Materials Project"}, "values": {"sites": {"Co1": {"Vzz_1e21_V_per_m2": 9.09, "asymmetry": 0.7, "Vzz_axis": "along b", "isotope": "59Co", "quadrupole_coupling_size_MHz": 92.3, "highest_NQR_line_MHz": 18.7}, "Co2": {"Vzz_1e21_V_per_m2": -9.18, "asymmetry": 0.34, "Vzz_axis": "towards a neighbouring O", "isotope": "59Co", "quadrupole_coupling_size_MHz": 93.2, "highest_NQR_line_MHz": 19.7}, "H": {"Vzz_1e21_V_per_m2": 4.3, "asymmetry": 0.02, "isotope": "2H", "quadrupole_coupling_size_MHz": 0.297, "highest_NQR_line_MHz": 0.224}, "P": {"Vzz_1e21_V_per_m2": 0.94, "asymmetry": 0.01}, "O1": {"Vzz_1e21_V_per_m2": 8.75, "asymmetry": 0.56, "isotope": "17O", "quadrupole_coupling_size_MHz": 5.42, "highest_NQR_line_MHz": 1.54}, "O2": {"Vzz_1e21_V_per_m2": 10.7, "asymmetry": 0.31, "isotope": "17O", "quadrupole_coupling_size_MHz": 6.63, "highest_NQR_line_MHz": 1.95}, "O3": {"Vzz_1e21_V_per_m2": 9.41, "asymmetry": 0.41, "isotope": "17O", "quadrupole_coupling_size_MHz": 5.82, "highest_NQR_line_MHz": 1.69}, "O4": {"Vzz_1e21_V_per_m2": 9.6, "asymmetry": 0.58, "isotope": "17O", "quadrupole_coupling_size_MHz": 5.94, "highest_NQR_line_MHz": 1.69}}}, "ground_state": {"method": "r²SCAN+U", "program": "dft", "energy_above_hull_meV_per_atom": 0, "magnetic_order": "antiferromagnetic"}, "notes_on_the_results": {"notes": ["By Löwdin's projections, Co1's d orbitals hold 7.23 electrons, and dxy + dx²−y² − (dxz + dyz)/2 − dz² is +0.33, with z along the axis of Vzz; Co2's d orbitals hold 7.22 electrons, and dxy + dx²−y² − (dxz + dyz)/2 − dz² is −0.24, with z along the axis of Vzz. These counts move charge from anions to cations, so they compare only between sites with like neighbours, and to about 0.03 electron. A positive imbalance makes Vzz more positive, but uneven p orbitals, which aren't counted, often outweigh it.", "The remaining notes are on the crystal's structure and ground state.", "The electrons with a U may settle in several states, and this is the lowest that a search found in this cell."]}, "run_times": {"this_property": ["r²SCAN+U single point with electric field gradients (36 atoms, 120 k-points, spin-polarised): 77 s on 16 vCPUs (AMD EPYC).", "r²SCAN+U single point (36 atoms, 120 k-points, spin-polarised): 92 s on 16 vCPUs (AMD EPYC).", "Together these used 45 vCPU-minutes."]}}